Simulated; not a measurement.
{"formula": "VMoCr2", "space_group": "F-43m", "property": "magnetocrystalline anisotropy and orbital moments", "method": {"name": "r²SCAN with spin–orbit coupling, by second variation with a local stand-in for r²SCAN's exchange–correlation kernel in the spins' response", "program": "dft", "known_error": "We haven't tested its orbital moments against measurements."}, "notes": ["Orbital moments are means over a site's atoms, within atomic spheres, in second variation, and positive where parallel to the atom's spin.", "The finest k-mesh has 729 points, with 43 empty bands and a smearing of 0.1 eV.", "The remaining notes are on the crystal's structure and ground state.", "r²SCAN puts the magnetic metals Cr, Fe and Co too low in energy beside many of their compounds, so one that has been made can seem unstable, most of all where that element is among its competing phases.", "r²SCAN can give a metal moments that are too large, or that the real one lacks, and can choose the wrong order."], "values": {"anisotropy_constant_MJ_per_m3": null, "orbital_moments_μB": {"spins along a": {"V": -0.019, "Mo": -0.009, "Cr1": -0.02, "Cr2": -0.013}}}, "structure": {"cell": {"a": 6.008}, "sites": [["V", "4a", 0, 0, 0], ["Mo", "4c", 0.25, 0.25, 0.25], ["Cr", "4b", 0.5, 0.5, 0.5], ["Cr", "4d", 0.75, 0.75, 0.75]], "relaxed_in": "r²SCAN", "starting_structure": "a calculated one from the Open Quantum Materials Database"}, "ground_state": {"method": "r²SCAN", "program": "dft", "energy_above_hull_meV_per_atom": 121, "magnetic_order": "ferrimagnetic"}, "notes_on_the_results": {"notes": ["In the calculated order, spins are opposed in all of the Cr1–Cr2 pairs at 2.60 Å and in all of the Cr2–V pairs at 2.60 Å. An element's sites are numbered as they come in the structure. The real crystal's pattern can be another.", "Spin–orbit coupling is added to the collinear state by second variation. In r²SCAN the spin moments within atomic spheres are V −1.13, Mo 0.71, Cr1 −1.87, Cr2 2.32 μB.", "The crystal and its order are cubic, so to second order in the coupling no direction is favoured. The fourth-order constant that is left isn't calculated. In a metal it is usually some hundredths of a MJ/m³, but can be much more where an atom has a large orbital moment."]}, "run_times": {"this_property": ["r²SCAN single point with force-theorem magnetic anisotropy (4 atoms, 9×9×9 k-mesh, spin-polarised): 24 s on 4 vCPUs (Intel Xeon)."]}}